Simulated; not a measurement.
{"material": "amorphous SiO₂/largely crystalline HfO₂ with an oxide layer of 50% Ca and 50% Zr", "family": "dipole layers between amorphous silica and largely crystalline hafnia", "design": {"dopant": "Zr", "codopant": "Ca", "share": 50}, "added_cations_1e14_per_cm2": {"Ca": 3.63, "Zr": 3.63}, "method": "Learned potentials made this structure. NEP89 quenched the two films, and PET-MAD relaxed them, and then, with every mass set to 25 u, melted the middle of the stack at 5000 K, held it at 3200 K for 4.5 ps, cooled it to 1400 K in 9 ps and then to 100 K, and relaxed it. r²SCAN at 500 eV (PAW, Γ point, dipole correction) then relaxed it for up to 12 steps, towards 0.12 eV/Å. Atoms tagged 0 stayed where the potentials put them, and those tagged 2 moved as one body. The undoped stacks' and crystalline oxides' values were calculated beforehand in the DFT code, with the same PAW files. A threshold shift is the vacuum step of a blank, which is the same stack with a layer of HfO₂, less this stack's.", "check_against_measurements": "This method missed its check: for six elements, differences between mean shifts were 0.32 V off, where 0.25 was allowed and predicting no change gives 0.44. That supports a large change's direction, and not its size. The other quantities are unchecked. No measured shift was compared for Ca. No measured shift was compared for Zr.", "limits": "There is no silicon channel, gate metal or fixed charge, and the layer was put at the interface by hand. The potentials have no explicit long-range electrostatics. PET-MAD's energies favour large dipoles more than r²SCAN's do, so it probably exaggerates differences between layers. The slab's free faces can set its gap. The melt's height is fixed by an assumed volume for each oxide, which the added thickness mostly repeats.", "note": "This is one small glass. Its step scatters from glass to glass by 0.6 to 1.2 V, depending on the layer, so only the mean of many is a prediction. A state's shares are as the DFT code divides it among the atoms, and another division would give other shares.", "zero_of_the_shifts": "The blank only adds HfO₂ to HfO₂, which should shift nothing, yet its vacuum step lies 0.26 ± 0.05 V from that of the stack with no layer, for an unknown cause. So the zero of these shifts is unsure by about that much, and those from the blank were mostly more negative than the measured ones.", "threshold_shift_of_all_cells_V": {"mean": -0.482, "standard_error": 0.075, "cells": 127, "mean_from_the_stack_with_no_layer": -0.213}, "r2SCAN": {"vacuum_step_hafnia_less_silica_eV": -1.621, "slab_gap_eV": 4.345, "highest_filled_state_shares": {"O": 0.96, "Si": 0.03, "Hf": 0.0, "Zr": 0.0, "Ca": 0.01}, "lowest_empty_state_shares": {"O": 0.39, "Si": 0.0, "Hf": 0.6, "Zr": 0.01, "Ca": 0.0}, "threshold_shift_V": -0.17, "largest_force_left_eV_per_angstrom": 0.08, "dopants": {"Ca": {"effective_coordination_number": 4.98, "oxygen_bond_angstrom": 2.41, "share_of_its_oxygens_on_Si": 0.63, "share_of_its_oxygens_on_Hf": 0.58}, "Zr": {"effective_coordination_number": 5.2, "oxygen_bond_angstrom": 2.058, "share_of_its_oxygens_on_Si": 0.53, "share_of_its_oxygens_on_Hf": 0.63}}, "Si_O_Si_bridges": 37, "oxygens_on_one_Si": 22, "O_O_bonds": 0}, "structure_from_the_learned_potentials": {"cell_angstrom": [10.5, 10.5, 29.0], "elements": "O O Si O Si O Si O O O O Si O Si O O Si O O O O O O Si O O O O Si O O O Si Si Si O O Si O O Si O Si O O Si Si O O Si O Si Si O Si Si O O O O O O O O O O O Si O O Si Si Hf O O Hf O Hf Hf O O O O O O Hf O Hf O O O O O Hf Hf O Hf Hf O O Hf Hf O O Hf Hf Hf O O Hf O Hf O O O O O O Hf Hf O O O Hf O Hf O O O O O O O O O O O O Hf O O O Hf Hf O O Zr Ca Zr O O Ca O O O O O Zr Ca Ca Zr O O O", "tags": "11100011000100101010111111001111011110100100110001010000101110011011010122222211221222221121222212211121121121211122221212121121112111112112112111111111111111111111", "positions_angstrom": [[6.524, 3.282, 10.994], [2.176, 4.803, 9.988], [1.838, 8.061, 11.304], [10.055, 2.446, 9.069], [4.059, 4.326, 6.119], [10.076, 6.903, 7.91], [4.73, 9.235, 10.844], [0.098, 7.811, 14.684], [9.13, 8.247, 6.032], [6.52, 6.773, 7.874], [8.006, 0.011, 5.964], [3.436, 4.006, 13.862], [5.602, 4.932, 6.053], [1.937, 6.441, 5.811], [1.303, 7.67, 9.838], [5.473, 0.71, 6.701], [3.503, 8.182, 16.226], [7.048, 4.171, 8.105], [8.021, 7.428, 12.236], [9.766, 10.467, 7.817], [7.388, 7.71, 15.188], [5.45, 8.123, 9.838], [5.785, 9.338, 12.02], [3.188, 1.274, 9.592], [3.78, 5.515, 14.437], [0.234, 2.865, 11.586], [3.003, 5.303, 5.273], [2.064, 6.485, 7.436], [10.004, 4.68, 15.066], [6.542, 4.723, 13.365], [4.932, 4.958, 9.709], [3.426, 8.377, 11.332], [3.913, 1.186, 6.545], [8.442, 6.705, 10.87], [6.474, 4.407, 9.753], [4.475, 3.312, 12.826], [1.674, 6.726, 12.219], [9.46, 9.825, 6.327], [7.194, 5.677, 10.49], [7.665, 1.368, 8.158], [1.809, 9.397, 6.068], [8.196, 7.876, 9.725], [6.841, 5.403, 7.05], [6.835, 9.361, 8.077], [10.008, 3.077, 15.141], [0.221, 1.774, 10.442], [6.793, 7.977, 8.932], [0.389, 10.054, 5.543], [3.007, 0.001, 5.836], [6.11, 3.349, 12.634], [3.948, 2.685, 5.826], [3.511, 4.276, 9.238], [1.074, 7.456, 8.271], [0.328, 6.162, 5.506], [9.141, 1.09, 8.833], [9.542, 6.713, 6.384], [5.006, 7.853, 15.653], [3.537, 4.511, 7.599], [4.185, 0.112, 10.155], [6.512, 10.028, 14.579], [3.736, 2.768, 9.849], [3.166, 1.264, 7.991], [1.465, 8.93, 7.631], [6.625, 1.95, 13.406], [2.997, 3.078, 15.101], [2.218, 7.992, 5.306], [3.601, 9.757, 16.646], [6.34, 8.837, 15.717], [8.254, 5.712, 6.27], [9.458, 0.618, 10.423], [6.946, 0.243, 7.207], [6.435, 1.17, 14.864], [9.917, 8.866, 23.29], [2.914, 2.369, 21.721], [8.163, 4.773, 23.717], [8.166, 0.959, 22.201], [9.912, 2.371, 21.718], [4.665, 0.959, 22.205], [1.702, 6.241, 14.215], [8.726, 5.414, 15.828], [2.914, 7.617, 21.705], [1.166, 10.011, 23.722], [0.882, 5.293, 15.802], [8.169, 10.015, 23.722], [9.916, 5.089, 21.902], [6.416, 8.868, 23.294], [6.414, 10.344, 21.912], [1.167, 6.204, 22.185], [9.796, 1.356, 17.877], [6.39, 1.116, 18.348], [4.662, 10.014, 23.727], [1.108, 0.402, 16.132], [9.921, 7.617, 21.702], [2.916, 3.622, 23.303], [6.415, 3.625, 23.298], [8.163, 2.329, 23.674], [3.011, 2.633, 19.674], [9.914, 3.623, 23.3], [9.917, 10.343, 21.906], [5.069, 1.42, 15.637], [8.138, 10.469, 18.312], [3.083, 1.203, 15.635], [4.667, 2.327, 23.678], [8.342, 1.179, 20.019], [8.233, 5.066, 18.246], [1.166, 0.958, 22.2], [9.953, 2.699, 19.549], [1.204, 6.855, 19.889], [1.165, 7.568, 23.66], [3.109, 7.714, 19.569], [1.166, 4.767, 23.718], [6.396, 7.444, 19.478], [4.51, 1.095, 20.085], [8.178, 3.765, 19.88], [6.416, 5.09, 21.897], [8.168, 7.575, 23.656], [6.411, 2.37, 21.718], [2.917, 5.087, 21.904], [9.203, 7.626, 16.039], [8.166, 6.208, 22.183], [4.648, 6.454, 20.063], [4.667, 4.771, 23.718], [8.198, 6.367, 20.029], [2.915, 8.866, 23.292], [1.118, 1.271, 19.987], [9.775, 7.769, 19.641], [1.161, 2.324, 23.675], [3.038, 7.248, 17.497], [4.939, 8.842, 19.349], [9.906, 4.044, 18.025], [6.417, 7.62, 21.704], [6.834, 6.586, 17.754], [1.385, 3.759, 19.577], [3.02, 1.502, 17.877], [9.76, 6.837, 17.852], [4.63, 3.687, 19.539], [4.669, 7.574, 23.656], [9.019, 9.542, 16.607], [6.41, 2.782, 19.484], [2.915, 10.342, 21.909], [6.379, 9.482, 17.199], [6.754, 3.873, 17.743], [4.666, 6.206, 22.183], [4.667, 0.022, 18.344], [9.793, 5.87, 10.779], [7.906, 8.86, 19.482], [0.798, 4.797, 11.513], [5.875, 6.74, 12.342], [1.193, 0.19, 18.263], [10.308, 5.276, 13.575], [2.512, 8.037, 14.949], [6.288, 5.481, 15.676], [10.282, 9.501, 18.948], [2.086, 4.389, 13.07], [1.002, 9.202, 12.067], [7.694, 1.486, 15.81], [9.805, 0.126, 13.992], [9.66, 1.235, 15.689], [1.198, 5.373, 18.021], [7.936, 9.694, 12.522], [1.049, 9.628, 14.017], [1.679, 1.096, 10.194], [2.595, 9.569, 19.099], [2.641, 0.288, 13.979]]}, "structure_after_r2SCAN": {"cell_angstrom": [10.5, 10.5, 29.0], "elements": "O O Si O Si O Si O O O O Si O Si O O Si O O O O O O Si O O O O Si O O O Si Si Si O O Si O O Si O Si O O Si Si O O Si O Si Si O Si Si O O O O O O O O O O O Si O O Si Si Hf O O Hf O Hf Hf O O O O O O Hf O Hf O O O O O Hf Hf O Hf Hf O O Hf Hf O O Hf Hf Hf O O Hf O Hf O O O O O O Hf Hf O O O Hf O Hf O O O O O O O O O O O O Hf O O O Hf Hf O O Zr Ca Zr O O Ca O O O O O Zr Ca Ca Zr O O O", "tags": "11100011000100101010111111001111011110100100110001010000101110011011010122222211221222221121222212211121121121211122221212121121112111112112112111111111111111111111", "positions_angstrom": [[6.733, 3.324, 10.909], [2.224, 4.798, 9.943], [1.987, 8.092, 11.219], [10.055, 2.446, 9.069], [4.059, 4.326, 6.119], [10.076, 6.903, 7.91], [4.842, 9.28, 10.824], [0.512, 7.887, 14.499], [9.13, 8.247, 6.032], [6.52, 6.773, 7.874], [8.006, 0.011, 5.964], [3.701, 4.075, 13.687], [5.602, 4.932, 6.053], [1.937, 6.441, 5.811], [1.412, 7.673, 9.797], [5.473, 0.71, 6.701], [3.943, 8.252, 15.897], [7.048, 4.171, 8.105], [8.224, 7.468, 12.172], [9.766, 10.467, 7.817], [7.814, 7.773, 14.916], [5.446, 8.123, 9.806], [5.998, 9.398, 11.904], [3.229, 1.29, 9.59], [4.074, 5.61, 14.183], [0.252, 2.891, 11.575], [3.003, 5.303, 5.273], [2.064, 6.485, 7.436], [10.335, 4.73, 14.874], [6.807, 4.782, 13.289], [4.982, 4.959, 9.702], [3.56, 8.43, 11.382], [3.913, 1.186, 6.545], [8.528, 6.724, 10.791], [6.534, 4.462, 9.724], [4.764, 3.326, 12.729], [1.816, 6.739, 12.078], [9.46, 9.825, 6.327], [7.228, 5.759, 10.446], [7.665, 1.368, 8.158], [1.809, 9.397, 6.068], [8.226, 7.924, 9.683], [6.841, 5.403, 7.05], [6.835, 9.361, 8.077], [10.356, 3.136, 14.864], [0.251, 1.798, 10.433], [6.793, 7.977, 8.932], [0.389, 10.054, 5.543], [3.007, 0.001, 5.836], [6.39, 3.418, 12.543], [3.948, 2.685, 5.826], [3.57, 4.275, 9.23], [1.074, 7.456, 8.271], [0.328, 6.162, 5.506], [9.141, 1.09, 8.833], [9.542, 6.713, 6.384], [5.43, 7.919, 15.271], [3.537, 4.511, 7.599], [4.232, 0.133, 10.14], [6.931, 10.107, 14.332], [3.807, 2.769, 9.837], [3.166, 1.264, 7.991], [1.465, 8.93, 7.631], [6.996, 2.052, 13.282], [3.345, 3.18, 14.983], [2.218, 7.992, 5.306], [4.048, 9.819, 16.324], [6.768, 8.889, 15.431], [8.254, 5.712, 6.27], [9.484, 0.619, 10.426], [6.946, 0.243, 7.207], [6.856, 1.225, 14.696], [10.452, 8.968, 22.965], [3.449, 2.47, 21.396], [8.698, 4.874, 23.392], [8.701, 1.06, 21.876], [10.447, 2.473, 21.393], [5.2, 1.06, 21.88], [2.029, 6.327, 14.025], [9.085, 5.457, 15.659], [3.449, 7.718, 21.38], [1.7, 10.112, 23.397], [1.228, 5.324, 15.565], [8.704, 10.117, 23.397], [10.451, 5.191, 21.577], [6.951, 8.969, 22.969], [6.949, 10.445, 21.587], [1.702, 6.306, 21.86], [10.296, 1.437, 17.583], [6.892, 1.188, 18.071], [5.197, 10.116, 23.402], [1.549, 0.451, 15.826], [10.456, 7.719, 21.377], [3.451, 3.724, 22.978], [6.95, 3.727, 22.973], [8.698, 2.431, 23.349], [3.51, 2.716, 19.349], [10.449, 3.725, 22.975], [10.452, 10.445, 21.581], [5.493, 1.463, 15.491], [8.628, 10.57, 18.026], [3.504, 1.268, 15.331], [5.202, 2.429, 23.353], [8.878, 1.259, 19.718], [8.734, 5.151, 17.971], [1.701, 1.059, 21.875], [10.452, 2.779, 19.247], [1.73, 6.934, 19.583], [1.7, 7.67, 23.335], [3.631, 7.806, 19.257], [1.701, 4.868, 23.393], [6.91, 7.577, 19.176], [5.03, 1.212, 19.756], [8.663, 3.836, 19.576], [6.95, 5.192, 21.572], [8.703, 7.676, 23.331], [6.946, 2.471, 21.392], [3.452, 5.189, 21.579], [9.594, 7.7, 15.806], [8.701, 6.309, 21.858], [5.181, 6.557, 19.735], [5.202, 4.873, 23.393], [8.711, 6.464, 19.723], [3.45, 8.967, 22.967], [1.634, 1.35, 19.683], [10.296, 7.855, 19.332], [1.696, 2.426, 23.35], [3.538, 7.312, 17.177], [5.438, 8.961, 19.073], [10.404, 4.122, 17.736], [6.952, 7.722, 21.379], [7.351, 6.698, 17.464], [1.885, 3.837, 19.282], [3.486, 1.566, 17.563], [10.26, 6.898, 17.569], [5.107, 3.794, 19.195], [5.204, 7.675, 23.331], [9.473, 9.609, 16.341], [6.877, 2.872, 19.175], [3.45, 10.443, 21.584], [6.802, 9.518, 16.918], [7.224, 3.978, 17.446], [5.201, 6.308, 21.858], [5.15, 0.11, 18.01], [9.862, 5.869, 10.644], [8.434, 8.957, 19.178], [0.862, 4.817, 11.453], [6.068, 6.917, 12.515], [1.695, 0.275, 17.964], [10.538, 5.37, 13.397], [2.921, 8.123, 14.652], [6.688, 5.436, 15.569], [10.812, 9.569, 18.634], [2.329, 4.409, 12.921], [1.133, 9.253, 11.911], [8.12, 1.493, 15.653], [10.181, 0.203, 13.758], [10.082, 1.302, 15.426], [1.707, 5.445, 17.738], [8.267, 9.749, 12.228], [1.435, 9.727, 13.816], [1.714, 1.135, 10.188], [3.11, 9.651, 18.777], [3.042, 0.38, 13.666]]}, "run_times": ["melt and quench of 2 cells with the learned potential PET-MAD, 64 runs (164 atoms): 1,963 to 5,732 s each on 4 vCPUs (AMD EPYC, Intel Xeon).", "r²SCAN relaxation, 127 runs (164 atoms): 104 to 916 s each on 16 vCPUs (AMD EPYC, Intel Xeon).", "HSE06 single point, 4 runs (164 atoms): 477 to 692 s each on 16 vCPUs (AMD EPYC, Intel Xeon)."]}